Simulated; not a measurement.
{"series": "The resistance of the Σ11 (995)/(-3 -3 13)[1-10] asymmetric tilt boundary in cubic conductors", "what_changes": "the conductor, and with it any crystal structure and the boundary's lowest form, such as which element lies on its plane", "about": "These values are gathered from the members' own records, and the series may have further members that aren't given here. A pair of members is compared in the methods that have both. The methods disagree on it if two put it in opposite orders, each by more than any stated margin, and it's otherwise too close to tell if one is within that margin. Signs are counted likewise. A percentage is null where the mean size is within the margin. Agreement between methods doesn't show that they're right.", "quantities": [{"quantity": "the specific resistance at 300 K, in fΩ m²", "methods_and_checks": [{"for": ["Cu (fcc)", "Al (fcc)", "Rh (fcc)"], "about": "Landauer transmission from plane-wave DFT, in r²SCAN, PBEsol and LAK (the meta-GGA of Lebeda, Aschebrock and Kümmel), across one flat, ordered boundary that r²SCAN relaxed from potentials' proposals. The resistance leaves out the perfect crystals' ballistic one. This method missed its lab check. As a share of what measured polycrystals show for each boundary crossed, which is itself uncertain by up to twofold, the median resistance of clean coincidence boundaries was about 90% in Al, 20% in Cu and 20% in Ni. Against less certain measurements it was about 50% in Au and 80% in Mo. Aluminium's coherent twin resisted 9 times as much as in its one measurement, in each of two programs. Earlier studies by this method missed too, as real boundaries in bulk metals resisted more than the calculated ones."}, {"for": ["Ir (fcc)"], "about": "Landauer transmission from plane-wave DFT, in r²SCAN, PBEsol, LAK (the meta-GGA of Lebeda, Aschebrock and Kümmel) and PBEsol+SOC (with spin–orbit coupling), across one flat, ordered boundary that r²SCAN relaxed from potentials' proposals. The resistance leaves out the perfect crystals' ballistic one. This method missed its lab check. As a share of what measured polycrystals show for each boundary crossed, which is itself uncertain by up to twofold, the median resistance of clean coincidence boundaries was about 90% in Al, 20% in Cu and 20% in Ni. Against less certain measurements it was about 50% in Au and 80% in Mo. Aluminium's coherent twin resisted 9 times as much as in its one measurement, in each of two programs. Earlier studies by this method missed too, as real boundaries in bulk metals resisted more than the calculated ones."}], "members": [{"member": "Cu (fcc)", "note": "The bicrystal in which it was searched was distorted even in its grains' middles, so thicker grains may have another form. An atom moved by 0.2 Å in the last relaxation, so this form differs from the bicrystal's.", "r²SCAN": 0.156, "PBEsol": 0.155, "LAK": 0.16}, {"member": "Al (fcc)", "note": "A lower candidate was set aside, since its grains had distorted to their middles or its relaxation hadn't ended.", "r²SCAN": 0.404, "PBEsol": 0.354, "LAK": 0.418}, {"member": "Ir (fcc)", "r²SCAN": 0.526, "PBEsol": 0.519, "LAK": 0.549, "PBEsol+SOC": 0.568}, {"member": "Rh (fcc)", "note": "Few or none of the search's random starts led straight to this form, so a lower one may well exist. The bicrystal in which it was searched was distorted even in its grains' middles, so thicker grains may have another form.", "r²SCAN": 0.353, "PBEsol": 0.365, "LAK": 0.336}], "agreement": {"margin": 0.02, "all methods": {"on_each_member's_sign": {"agree": 4, "disagree": 0}, "on_each_pair's_order": {"agree": 5, "disagree": 0, "too_close_to_tell": 1}}, "PBEsol against r²SCAN": {"on_each_member's_sign": {"agree": 4, "disagree": 0}, "on_each_pair's_order": {"agree": 5, "disagree": 0, "too_close_to_tell": 1}, "mean_difference": -0.0115, "mean_absolute_difference_as_percent_of_the_mean_size": 4.9, "mean_absolute_difference_in_changes_between_members_as_percent_of_their_mean_size": 16.5}, "LAK against r²SCAN": {"on_each_member's_sign": {"agree": 4, "disagree": 0}, "on_each_pair's_order": {"agree": 6, "disagree": 0}, "mean_difference": 0.006, "mean_absolute_difference_as_percent_of_the_mean_size": 4.0, "mean_absolute_difference_in_changes_between_members_as_percent_of_their_mean_size": 11.2}}}]}